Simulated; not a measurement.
{"series": "On GaN(0001), with three F for every four top Ga atoms, one Ga atom takes 1 of an anionic ligand in exchange for the surface's halide", "what_changes": "the ligand", "about": "These values are gathered from the members' own records, and the series may have further members that aren't given here. A pair of members is compared in the methods that have both. The methods disagree on it if two put it in opposite orders, each by more than any stated margin, and it's otherwise too close to tell if one is within that margin. Signs are counted likewise. A percentage is null where the mean size is within the margin. Agreement between methods doesn't show that they're right.", "quantities": [{"quantity": "the energy to take up the last ligand from its acid, in eV", "methods_and_checks": ["A model of a step in thermal atomic layer etching. Materials and reagents are varied systematically, so this pair needn't be a known or workable etch. Each value is the energy of its equation's right side less the left, so a large positive one is a very unfavourable step. What isn't in square brackets is a gas. Each gas is the one written molecule, though some would condense or form dimers, as those of Al and Ga do strongly. Plane-wave PAW DFT, with no zero-point terms. Learned potentials proposed the structures, r²SCAN+rVV10 converged them, and any other method is a single point on those. RPBE has no dispersion term, so can put a state that dispersion binds, as it does a large adsorbed molecule, far too high. This sort missed our check against the temperatures at which chlorosilanes and TiCl₄ begin to etch fluoride powders, which tests only an order. Over 17 cases, the energy of an atom's whole removal from one flat face in r²SCAN+rVV10 put 28 of 38 like pairs (74%) in the measured order, where the mark was 75% and chance gives 50%. Those cases rest on seven slabs, and no other ligand or sort of surface was tested. With two or more ligands on the atom, one search alone can miss a far lower form. "], "members": [{"member": "Br", "note": "[surface] + HBr → [Ga with 1 Br] + HF. With 1 Br, 1 of the surface's own F has gone to a new site, and that state's energy includes this, on which the methods can differ much. With 1 Br, a ligand is mainly bonded to a neighbouring Ga atom. Its own record lists a doubt.", "r²SCAN+rVV10": -0.69, "HSE06-D3(BJ)": -0.94, "rev-vdW-DF2": -0.7, "RPBE": -0.5, "ωB97M-V": -0.7}, {"member": "CH₃", "note": "[surface] + CH₄ → [Ga with 1 CH₃] + HF. With 1 CH₃, 6 of the surface's own F have gone to new sites, and that state's energy includes this, on which the methods can differ much. Its own record lists a doubt.", "r²SCAN+rVV10": 0.88, "HSE06-D3(BJ)": 0.62, "rev-vdW-DF2": 0.75, "RPBE": 0.78, "ωB97M-V": 0.8}, {"member": "Cl", "note": "[surface] + HCl → [Ga with 1 Cl] + HF. With 1 Cl, a ligand is mainly bonded to a neighbouring Ga atom. Its own record lists a doubt.", "r²SCAN+rVV10": -0.45, "HSE06-D3(BJ)": -0.64, "rev-vdW-DF2": -0.47, "RPBE": -0.31, "ωB97M-V": -0.47}, {"member": "C₂H₅", "note": "[surface] + C₂H₆ → [Ga with 1 C₂H₅] + HF. With 1 C₂H₅, 5 of the surface's own F have gone to new sites, and that state's energy includes this, on which the methods can differ much. Its own record lists a doubt.", "r²SCAN+rVV10": 0.76, "HSE06-D3(BJ)": 0.56, "rev-vdW-DF2": 0.68, "RPBE": 1.05, "ωB97M-V": 0.68}, {"member": "H", "note": "[surface] + H₂ → [Ga with 1 H] + HF. With 1 H, 8 of the surface's own F have gone to new sites, and that state's energy includes this, on which the methods can differ much. Its own record lists a doubt.", "r²SCAN+rVV10": 0.78, "HSE06-D3(BJ)": 0.51, "rev-vdW-DF2": 0.66, "RPBE": 0.43, "ωB97M-V": 0.69}, {"member": "HCOO", "note": "[surface] + HCOOH → [Ga with 1 HCOO] + HF. With 1 HCOO, 7 of the surface's own F have gone to new sites, and that state's energy includes this, on which the methods can differ much. Its own record lists a doubt.", "r²SCAN+rVV10": -1.4, "HSE06-D3(BJ)": -1.54, "rev-vdW-DF2": -1.18, "RPBE": -0.81, "ωB97M-V": -1.43}, {"member": "I", "note": "[surface] + HI → [Ga with 1 I] + HF. With 1 I, 7 of the surface's own F have gone to new sites, and that state's energy includes this, on which the methods can differ much. Its own record lists a doubt.", "r²SCAN+rVV10": -0.87, "HSE06-D3(BJ)": -1.22, "rev-vdW-DF2": -0.88, "RPBE": -0.63, "ωB97M-V": -0.86}, {"member": "Me₂amd", "note": "[surface] + H(Me₂amd) → [Ga with 1 Me₂amd] + HF. With 1 Me₂amd, 5 of the surface's own F have gone to new sites, and that state's energy includes this, on which the methods can differ much. Me₂amd is N,N'-dimethylacetamidinate. Its own record lists a doubt.", "r²SCAN+rVV10": -1.99, "HSE06-D3(BJ)": -2.28, "rev-vdW-DF2": -1.79, "RPBE": -0.82, "ωB97M-V": -2.09}, {"member": "NMe₂", "note": "[surface] + HNMe₂ → [Ga with 1 NMe₂] + HF. With 1 NMe₂, 5 of the surface's own F have gone to new sites, and that state's energy includes this, on which the methods can differ much. NMe₂ is dimethylamide. Its own record lists a doubt.", "r²SCAN+rVV10": -0.07, "HSE06-D3(BJ)": -0.27, "rev-vdW-DF2": -0.09, "RPBE": 0.51, "ωB97M-V": -0.08}, {"member": "OCH₃", "note": "[surface] + CH₃OH → [Ga with 1 OCH₃] + HF. With 1 OCH₃, 1 of the surface's own F has gone to a new site, and that state's energy includes this, on which the methods can differ much. Its own record lists a doubt.", "r²SCAN+rVV10": -0.24, "HSE06-D3(BJ)": -0.39, "rev-vdW-DF2": -0.34, "RPBE": -0.14, "ωB97M-V": -0.27}, {"member": "acac", "note": "[surface] + Hacac → [Ga with 1 acac] + HF. With 1 acac, 4 of the surface's own F have gone to new sites, and that state's energy includes this, on which the methods can differ much. acac is acetylacetonate. Its own record lists a doubt.", "r²SCAN+rVV10": -1.64, "HSE06-D3(BJ)": -1.86, "rev-vdW-DF2": -1.4, "RPBE": -0.56, "ωB97M-V": -1.75}, {"member": "hfac", "note": "[surface] + Hhfac → [Ga with 1 hfac] + HF. With 1 hfac, 8 of the surface's own F have gone to new sites, and that state's energy includes this, on which the methods can differ much. hfac is hexafluoroacetylacetonate. Its own record lists a doubt.", "r²SCAN+rVV10": -1.41, "HSE06-D3(BJ)": -1.31, "rev-vdW-DF2": -1.07, "RPBE": 0.07, "ωB97M-V": -1.5}], "agreement": {"margin": 0.03, "all methods but RPBE": {"on_each_member's_sign": {"agree": 12, "disagree": 0}, "on_each_pair's_order": {"agree": 64, "disagree": 1, "too_close_to_tell": 1}}, "all methods": {"on_each_member's_sign": {"agree": 10, "disagree": 2}, "on_each_pair's_order": {"agree": 55, "disagree": 9, "too_close_to_tell": 2}}, "HSE06-D3(BJ) against r²SCAN+rVV10": {"on_each_member's_sign": {"agree": 12, "disagree": 0}, "on_each_pair's_order": {"agree": 64, "disagree": 0, "too_close_to_tell": 2}, "mean_difference": -0.202, "mean_absolute_difference_as_percent_of_the_mean_size": 23.4, "mean_absolute_difference_in_changes_between_members_as_percent_of_their_mean_size": 9.9}, "rev-vdW-DF2 against r²SCAN+rVV10": {"on_each_member's_sign": {"agree": 12, "disagree": 0}, "on_each_pair's_order": {"agree": 64, "disagree": 0, "too_close_to_tell": 2}, "mean_difference": 0.0425, "mean_absolute_difference_as_percent_of_the_mean_size": 13.3, "mean_absolute_difference_in_changes_between_members_as_percent_of_their_mean_size": 15.6}, "ωB97M-V against r²SCAN+rVV10": {"on_each_member's_sign": {"agree": 12, "disagree": 0}, "on_each_pair's_order": {"agree": 64, "disagree": 0, "too_close_to_tell": 2}, "mean_difference": -0.0533, "mean_absolute_difference_as_percent_of_the_mean_size": 5.9, "mean_absolute_difference_in_changes_between_members_as_percent_of_their_mean_size": 4.2}, "RPBE against r²SCAN+rVV10": {"on_each_member's_sign": {"agree": 10, "disagree": 2}, "on_each_pair's_order": {"agree": 55, "disagree": 8, "too_close_to_tell": 3}, "mean_difference": 0.451, "mean_absolute_difference_as_percent_of_the_mean_size": 56.4, "mean_absolute_difference_in_changes_between_members_as_percent_of_their_mean_size": 54.2}}}]}